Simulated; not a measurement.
{"formula": "Cs3Hg2SnBr9", "space_group": "P-3m1", "property": "Mössbauer parameters", "of": {"nucleus": "119Sn"}, "method": {"name": "r²SCAN+rVV10", "program": "dft", "known_error": "In our tests its isomer shifts missed 27 measured ones by 0.12 mm/s on average, and its splittings were typically a quarter off, and too large for tin(II)."}, "notes": ["The parameters are for atoms at rest. Velocities are for the γ ray of 23.87 keV. The splitting has the sign of eQVzz, for the excited level's tabulated quadrupole moment Q of −132 mb (Stone, IAEA, INDC(NDS)-0833, 2021).", "The isomer shift is against CaSnO₃ or SnO₂, from the density at the nucleus by a straight line that is fitted to the measured shifts of 27 sites. How well it ranks similar crystals hasn't been tested.", "Spin–orbit coupling is left out, which can move the gradients at and beside Hg and Sn. In our tests it moved some heavy elements' by next to nothing, and Bi's in Bi₂Se₃ by over half."], "caution": "Some of these results are doubtful; see the notes after them.", "values": {"sites": {"Sn": {"isomer_shift_mm_per_s": 3.59, "quadrupole_splitting_mm_per_s": -0.04}}}, "structure": {"cell": {"a": 7.927, "c": 9.707}, "sites": [["Cs", "1a", 0, 0, 0], ["Cs", "2d", "1/3", "2/3", 0.3278], ["Hg", "2d", "1/3", "2/3", 0.8386], ["Sn", "1b", 0, 0, 0.5], ["Br", "3e", 0.5, 0, 0], ["Br", "6i", 0.1678, 0.8322, 0.6683]], "relaxed_in": "r²SCAN+rVV10", "starting_structure": "a calculated one from the Alexandria database"}, "ground_state": {"method": "r²SCAN+rVV10", "program": "dft", "energy_above_hull_meV_per_atom": 34, "magnetic_order": "none"}, "notes_on_the_results": {"notes": ["At Sn, a coarser mesh of k-points changes the quadrupole splitting by 0.04 mm/s.", "So its gradient, in 10²¹ V/m², isn't given as a value: Vzz = +0.49 along c and η = 0.", "By Löwdin's projections, Sn's valence shell holds 1.79 s and 1.60 p electrons, of which the p orbital along the axis of Vzz holds 0.53 electrons, and the two across it 0.53 each on average. These counts move charge from anions to cations, so they compare only between sites with like neighbours, and to about 0.03 electron. In our tests an imbalance of under 0.2 electron followed the gradient poorly. In a few test crystals an s electron was worth about +3.6 mm/s of shift, and a p electron −0.4."]}, "run_times": {"this_property": ["r²SCAN+rVV10 single point with electric field gradients, 2 runs (15 atoms): 18 s (240 k-points) and 35 s (448 k-points) on 16 vCPUs (Intel Xeon).", "r²SCAN+rVV10 single point (15 atoms, 240 k-points): 18 s on 16 vCPUs (Intel Xeon).", "Together these used 19 vCPU-minutes."]}}